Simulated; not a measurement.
{"formula": "BaCaPdO3", "space_group": "C2/m", "property": "Bader charges", "method": {"name": "r²SCAN, with Bader's analysis of the density", "program": "our DFT code", "known_error": "In our tests on over 100 crystals, our DFT code's and VASP's mean charges of an element differed by 0.01 e in the median, and by about 0.3 e at most, in perchlorates, where our DFT code's match a calculation with all the electrons."}, "notes": ["Sites are numbered by element in the order of the structure's list, and are given only where an element's atoms differ by 0.05 e or more.", "A Bader charge is not an oxidation state: in a salt it's usually smaller, and in an alloy it also counts how the atoms share the space.", "Our own script averages the atoms' charges, and gives any maximum of the density on a bond between two like atoms of a non-metal or metalloid to those atoms."], "caution": "The crystal's structure or ground state is in some doubt; see the notes after the results.", "structure": {"cell": {"a": 13.2, "b": 3.978, "c": 7.231, "beta": 105.56}, "sites": [["Ba", "4i", 0.1445, 0, 0.0769], ["Ca", "4i", 0.1488, 0, 0.5691], ["Pd", "4i", 0.4978, 0, 0.7292], ["O", "4i", 0, 0, 0.2966], ["O", "4i", 0.3356, 0, 0.6475], ["O", "4i", 0.3425, 0, 0.1942]], "relaxed_in": "r²SCAN", "starting_structure": "a calculated one from the Alexandria database"}, "values": {"mean_charges_e": {"Ba": 1.48, "Ca": 1.58, "Pd": 0.73, "O": -1.26}, "charges_of_unlike_sites_e": {"O1": -1.19, "O2": -1.32, "O3": -1.28}, "mean_basin_volumes_Å3": {"Ba": 22.7, "Ca": 12.0, "Pd": 16.1, "O": 13.5}}, "ground_state": {"method": "r²SCAN", "program": "our DFT code", "energy_above_hull_meV_per_atom": 50, "magnetic_order": "none"}, "notes_on_the_results": {"notes": ["The remaining notes are on the crystal's structure and ground state.", "In our tests on compounds of Rh, Ir, Pd, Pt or Au with oxygen or a halogen, so narrow a gap in r²SCAN was typically 45 to 65% narrower than HSE06's, which may itself be too wide."]}, "run_times": {"this_property": ["Our DFT code, r²SCAN single point with Bader charges (12 atoms, 225 k-points): 21 s on 4 vCPUs (AMD EPYC)."]}}